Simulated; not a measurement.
{"property": "adsorption energy", "adsorbate": "SiH3(NEt2)", "adsorbate_name": "(diethylamino)silane", "adsorbate_formula": "C4H13NSi", "surface": "bare Mo(110)", "series": ["Adsorption of the monoaminosilanes on bare Mo(110), changing the amino group", "Adsorption of SiH3(NEt2) on the close-packed faces of bare metals, changing the metal", "Adsorption of SiH3(NEt2) on the metals, nitrides and oxides that meet in selective deposition, changing the surface"], "definition": "The energy of the slab with one adsorbate, less those of the relaxed clean slab and the free adsorbate, so that a negative one means binding. It has no zero-point, thermal or spin–orbit term.", "method": "Plane-wave PAW DFT, with a dipole correction and Gaussian smearing of 0.2 eV, extrapolated to none. r²SCAN+rVV10 relaxed the slabs at a cutoff of 570 eV with a Γ-centred 3×3 mesh. rev-vdW-DF2 and vdW-DF2 each relaxed the lowest structure and its references again, with no search of its own (so a looser form may be lower in it) and with the slab scaled to its own lattice, at 510 eV (570 for vdW-DF2). The free adsorbate is in a box, at Γ with 0.01 eV of smearing, relaxed from a conformer that the learned potential OrbMol chose. The DFT code's cutoffs are the middle of a smooth edge, and its single points have its search for lower electronic states. The slab's runs have no spin.", "slab": "The slab was cut from the bulk crystal, with 4 atomic layers. The lowest 2 are held at the bulk's places. Its cell has 64 Mo, and one adsorbate on one side, which is 0.89 per nm².", "search": "The learned potential PET-MAD with D3 and another learned potential proposed poses from 240 starts and 48 further moves. DFT took a few steps in 11 trials, and went on to relax 5. The search was for the whole molecule, and didn't look for its reactions, whose products may lie much lower. Starts were put in contact, so a barrier may lie between the gas and a structure here.", "known_errors": "Against 16 measured energies of NH₃ and small organic molecules on Cu, Ag, Au and Pt, r²SCAN+rVV10 failed our check. It missed them by 0.22 eV on average (31% of their mean), always binding too strongly, and changes between like cases by 0.22 eV (42%). The other methods' errors in the energies were 11% in rev-vdW-DF2, 34% in vdW-DF2 and 55% in RPBE (4 cases). None of those adsorbates had Si. Against the RPA on its own structures, on Cu, Ru, Mo and TiN, r²SCAN+rVV10 bound molecules more strongly by 0.42 eV on average (44%, in 38 cases), and atoms and radicals by 0.45 eV (12%, in 17). rev-vdW-DF2 did so by 21% and 13%. In 70 random cases, two searches that were at least as thorough as this one differed by over 0.05 eV in five (by up to 1.2 eV, or about 50%), and in a sixth only one of them found a minimum with the molecule whole. So a lower structure is missed in a few per cent or more. In 25 cases, 1.3 to 2 times the area moved the energy by 0.02 eV on average (1%), and 0.19 at most. On ten metallic faces two more held layers moved CO's and O's energies by 0.06 eV on average (2%), and by 0.13 at most.", "adsorption_energy_eV": {"r²SCAN+rVV10": -3.41, "rev-vdW-DF2": -3.06, "vdW-DF2": -1.74}, "agreement": "The 3 functionals agree on the sign. They span 1.67 eV, or 49% of r²SCAN+rVV10's value.", "lower_product_from_another_start": {"about": "So in r²SCAN+rVV10 the whole adsorbate is at best metastable. The barrier to this wasn't calculated and may be high, and other products may lie lower.", "binding": "It is split into C4H11NSi (bonded to the surface's Mo) and 2 × H (bonded to the surface's Mo). Within the adsorbate 1 Si–H and 1 C–H bonds opened.", "energy_from_the_same_zero_eV": {"r²SCAN+rVV10": -4.39, "rev-vdW-DF2": -3.89, "vdW-DF2": -2.06}}, "log10_of_the_desorption_rate_per_s": {"about": "Only an estimate, which takes the binding energy for the barrier. Its prefactor of 1e16 per second is assumed, and could be off by two or three powers of ten. Each 0.1 eV of error in the energy is about another, and r²SCAN+rVV10 mostly binds too strongly, so the true rate is probably higher, and may lie outside the range. A reaction may come first.", "150 °C": {"r²SCAN+rVV10": -25, "range_over_the_functionals": [-25, -5]}, "300 °C": {"r²SCAN+rVV10": -14, "range_over_the_functionals": [-14, 1]}}, "in_r²SCAN+rVV10": {"geometry": {"about": "A bond here is a distance within 0.4 Å of the sum of two covalent radii, or 0.3 Å with H.", "binding": "Its Si is bonded to 2 Mo of the surface; 2 of its H are each bonded to 1 Mo of the surface; its N is bonded to 1 Mo of the surface.", "bonds_to_the_surface": {"adsorbate Si (which had bonds to 3 H and 1 N) to surface Mo": {"ang": [2.54, 2.54], "bond_index_ICOBI": [0.4, 0.4]}, "adsorbate H (which had bonds to 1 Si) to surface Mo": {"ang": [1.81, 1.82], "bond_index_ICOBI": [0.32, 0.32]}, "adsorbate N (which had bonds to 2 C and 1 Si) to surface Mo": {"ang": [2.33], "bond_index_ICOBI": [0.35]}}, "height_of_its_lowest_Si_over_the_outermost_Mo_ang": 2.0, "its_most_changed_bonds_free_and_adsorbed_ang": {"Si–H": [[1.484, 1.711], [1.484, 1.71], [1.496, 1.493]], "Si–N": [[1.716, 1.845]], "C–N": [[1.46, 1.489], [1.459, 1.487]]}, "angles_free_and_adsorbed_deg": {"at its bonded N": [[116.2, 119.2, 119.9], [110.8, 113.2, 116.1]]}, "largest_move_in_the_slab_but_for_H_ang": {"Mo": 0.13}, "shortest_distance_to_its_periodic_images_ang": 5.66}, "parts_of_the_energy_eV": {"straining_the_slab": 0.18, "straining_the_adsorbate": 2.17, "between_its_periodic_images_without_the_slab": -0.01, "joining_the_two_in_those_shapes": -5.75}, "rVV10's_term_within_the_whole_eV": -0.69, "bader_charges_e": {"net_on_the_adsorbate's_atoms": -0.68, "at_its_closest_bonds_before_and_after": {"adsorbate Si (which had bonds to 3 H and 1 N)": [2.9, 1.92], "adsorbate H (which had bonds to 1 Si)": [-0.7, -0.58], "adsorbate N (which had bonds to 2 C and 1 Si)": [-1.54, -1.43], "surface Mo": [-0.07, 0.14]}}, "dipole_of_the_free_adsorbate_debye": 1.23, "work_function_clean_and_covered_eV": [4.74, 3.88], "d_band_centre_of_the_clean_site_from_the_fermi_level_eV": {"Mo": -0.22}, "other_relaxed_structures": [{"binding": "Its Si is bonded to 2 Mo of the surface; 2 of its H are each bonded to 1 Mo of the surface; its N is bonded to 1 Mo of the surface.", "closest_bonds": ["adsorbate Si (which had bonds to 3 H and 1 N) to surface Mo, 2.50 Å", "adsorbate Si (which had bonds to 3 H and 1 N) to surface Mo, 2.52 Å"], "energy_from_the_same_zero_eV": -3.35}, {"binding": "Its Si is bonded to 3 Mo of the surface; 3 of its H are each bonded to 1 Mo of the surface.", "closest_bonds": ["adsorbate Si (which had bonds to 3 H and 1 N) to surface Mo, 2.49 Å", "adsorbate Si (which had bonds to 3 H and 1 N) to surface Mo, 2.51 Å"], "energy_from_the_same_zero_eV": -3.27}], "structure": {"about": "In Å, from the slab's nearest atom, with z along the outward normal.", "cell_ang": [[10.891, 0.0, 0.0], [-3.63, 10.268, 0.0], [0.0, 0.0, 28.0]], "adsorbate": ["Si -1.16 -1.13 1.97", "H -0.56 -1.52 3.28", "H -0.11 0.22 1.80", "H -2.08 -2.56 1.80", "C -3.43 2.12 3.32", "C -2.27 1.16 3.12", "N -2.62 -0.08 2.37", "C -3.76 -0.78 3.02", "C -3.56 -1.14 4.48", "H -3.05 3.08 3.68", "H -4.17 1.75 4.02", "H -3.97 2.31 2.37", "H -1.48 1.66 2.55", "H -1.84 0.89 4.09", "H -3.95 -1.70 2.45", "H -4.66 -0.16 2.89", "H -3.48 -0.27 5.12", "H -4.42 -1.73 4.82", "H -2.67 -1.75 4.62"], "nearest_atoms_of_the_slab": ["Mo 0.00 0.00 0.00", "Mo -1.82 -2.58 0.00", "Mo -2.82 0.06 0.05", "Mo -3.67 2.60 -0.04", "Mo -4.58 -2.56 -0.06", "Mo -0.93 2.60 -0.07", "Mo -5.50 0.01 -0.05", "Mo 0.92 -2.58 -0.03", "Mo -0.92 -5.13 -0.05", "Mo 2.72 0.00 -0.04", "Mo -6.38 2.58 -0.05", "Mo -3.65 -5.13 -0.06", "Mo 1.79 2.58 -0.06"]}}, "as_the_other_functionals_relaxed_it": {"rev-vdW-DF2": {"lattice_longer_by_percent": 0.1, "bond_from_its_Si_to_Mo_ang": 2.55}, "vdW-DF2": {"lattice_longer_by_percent": 2.7, "bond_from_its_Si_to_Mo_ang": 2.61}}, "orbital_levels_from_the_vacuum_eV": {"about": "An empty level within 1.2 eV of the vacuum is left out.", "r²SCAN+rVV10": {"free_adsorbate": {"highest_filled": -5.28}}}, "runs_below": "They are those on the slab with its adsorbate, and any that ran out of memory. The references' had like inputs, and are left out with their warnings. The first steps were stopped after six on purpose, which the DFT code can call a failure.", "run_times": ["relaxations with a learned potential, and not DFT (83 atoms): 33 s on one shared H100.", "search for poses with the learned potential PET-MAD-S 1.6.0 and D3 (83 atoms): 876 s on 16 vCPUs (AMD EPYC).", "r²SCAN+rVV10 first steps from several poses in the DFT code, 3 runs (83 atoms): 1,769 to 6,085 s each on 8 vCPUs (AMD EPYC, Intel Xeon).", "r²SCAN+rVV10 relaxation, 5 runs (83 atoms): 206 to 2,103 s each on 8 vCPUs (AMD EPYC, Intel Xeon).", "run in the DFT code that needed more memory, 2 runs: 310 to 1,013 s each on 8 vCPUs (AMD EPYC, Intel Xeon).", "r²SCAN+rVV10 single point (83 atoms): 638 s on 16 vCPUs (Intel Xeon).", "r²SCAN+rVV10 single point, 3 runs (83 atoms): 507 to 594 s each on 8 vCPUs (AMD EPYC, Intel Xeon).", "rev-vdW-DF2 relaxation, 2 runs (83 atoms): 383 to 1,539 s each on 8 vCPUs (AMD EPYC, Intel Xeon).", "rev-vdW-DF2 single point, 2 runs (83 atoms): 77 to 174 s each on 8 vCPUs (AMD EPYC, Intel Xeon).", "vdW-DF2 relaxation, 2 runs (83 atoms): 499 to 1,782 s each on 8 vCPUs (AMD EPYC, Intel Xeon).", "vdW-DF2 single point, 2 runs (83 atoms): 89 to 288 s each on 16 vCPUs (AMD EPYC, Intel Xeon)."]}